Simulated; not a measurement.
{"material": "SrHfO₃/AgNbO₃ on KNbO₃(001)", "family": "junctions of perovskite oxides", "design": {"substrate": "KNbO3", "face": "001", "first": "SrHfO3", "second": "AgNbO3"}, "junction": "SrHfO₃/AgNbO₃ on KNbO₃(001)", "structure": "perovskite", "substrate": "KNbO₃", "face": "(001)", "method": {"program": "dft", "version": "0.2.0 for most permittivities and relaxations of superlattices", "settings": "PAW at 520 eV. Each layer is relaxed in r²SCAN as a strained bulk crystal. Its band edges are those of a dielectric-dependent hybrid, which is PBE0 with its share of exact exchange set once to the inverse of the layer's electronic permittivity in r²SCAN. r²SCAN adds the shifts from a finer k-mesh and from spin–orbit coupling. The potentials at the atoms of an r²SCAN superlattice line up the two layers, whose middles are held while the interfaces relax, and the barriers are the mean of its two interfaces'."}, "check_against_measurements": {"summary": "The barrier for holes was compared with five measured junctions (Schafranek et al., 2011; Treske et al., 2015; Baniecki et al., 2017; Kim et al., 2019; Hoffmann et al., 2026), which are too few for a verdict. Two of the five are photoemission values that their authors think 0.3 and 0.4 eV too small, and two more junctions were left out since laboratories disagree. Its mean error was 0.58 eV in a value, more than the measured values' mean size of 0.34 eV, and 0.43 eV in a change between two junctions, which beats predicting no change (0.73 eV) only through one of the five. Two barriers calculated as 1.1 eV were measured as 0.16 and 0.30 eV, and one calculated as −0.54 eV as 0.15 eV. HSE06, which hadn't been chosen beforehand, did better on the same five, with 0.37 eV in a value and 0.16 eV in a change. The barrier for electrons did worse than predicting no change, with a mean error of 1.2 eV on six junctions, whose values were derived from valence offsets and gaps, or from tunnelling fits that their authors call underestimates (Kim et al., 2017 and 2019; Cho et al., 2021). Alloys and the gaps are unchecked.", "properties": {"barrier for holes": {"bar": "missed, with too few cases, an error in a change of 0.43 eV, against a bar of 0.35 and 0.73 for predicting no change, and an error in a value of 0.58 eV, against a bar of 0.17", "least_change_taken_as_resolved": "0.75 eV"}}, "failed": {"barrier for electrons": "an error in a change of 0.83 eV, against a bar of 0.13 and 0.27 for predicting no change"}}, "warnings": "An alloy is one small ordered cell, the interfaces are undoped, and the atoms don't vibrate. Whether a layer could be grown, or would relax its strain, separate or take another structure, is untested. Each bulk layer keeps a centre of inversion, so a ferroelectric is calculated unpolarised. The superlattice's free planes can polarise. In five junctions with a titanate, barring their moves in the plane changed the r²SCAN line-up by up to 0.05 eV. Relaxed in the DFT code's r²SCAN, eleven alloys' lattice constants lay from 0.1% below to 0.8% above the interpolated ones, so an alloy's strains can be out by that much. Two B cations in equal amounts are in rock-salt order, whose gap may be far from a random alloy's. The layers share an AO plane at one interface and a BO₂ plane at the other, and the barriers are the mean of the two. Those planes leave no charge even where the cations' valences differ, so any electron gas is left out.", "definitions": "The barrier for electrons is the second layer's conduction edge less the first's, and that for holes is the first's valence edge less the second's. Of the four methods, the last is the result, and the only one that the check against measurements speaks of. The substrate only sets the lattice in the plane. Strain is positive under tension, against a lattice that in an alloy is interpolated linearly between calculated ones.", "barriers_from_the_first_layer_into_the_second_eV": {"r²SCAN": {"electrons": -2.607, "holes": -0.559}, "HSE06": {"electrons": -2.725, "holes": -0.548}, "dielectric-dependent hybrid": {"electrons": -2.985, "holes": -1.147}, "that hybrid with spin–orbit coupling": {"electrons": -2.9, "holes": -1.181}}, "calculated_alignment": "straddling (type I)", "layers": [{"material": "SrHfO₃", "is_an_ordered_model_of_an_alloy": false, "strains_along_the_cell_vectors_in_the_plane_percent": [-2.21, -2.21], "principal_strains_in_the_plane_percent": [-2.21, -2.21], "strain_along_the_growth_percent": 2.28, "mean_bonds_A": {"Hf–O": 2.067}, "mean_B_O_B_angles_degrees": {"in the plane": 153.2, "across the plane": 175.6}, "electronic_permittivity_r2scan": 4.1, "share_of_exact_exchange": 0.244, "orbitals_of_the_edges_r2scan": {"valence": {"O 2p": 0.98, "Hf 5p": 0.008, "Hf 4f": 0.01}, "conduction": {"O 2p": 0.033, "Hf 5d": 0.961}}, "gap_eV": {"r²SCAN": 4.688, "HSE06": 5.766, "dielectric-dependent hybrid": 6.456, "that hybrid with spin–orbit coupling": 6.318}, "structure_before_relaxing_A": {"symbols": ["O", "O", "O", "O", "O", "O", "O", "O", "O", "O", "O", "O", "Hf", "Hf", "Hf", "Hf", "Sr", "Sr", "Sr", "Sr"], "cell": [[5.652, 0.0, 0.0], [0.0, 5.652, 0.0], [0.0, 0.0, 8.284571]], "positions": [[1.2717, 1.5543, -0.207118], [4.0977, 1.2717, 0.207118], [1.5543, 4.3803, -0.207118], [4.3803, 4.0977, 0.207118], [0.282595, 0.0, 2.071143], [2.543405, 2.826, 2.071143], [1.5543, 1.2717, 4.349404], [4.3803, 1.5543, 3.935167], [1.2717, 4.0977, 4.349404], [4.0977, 4.3803, 3.935167], [-0.282595, 0.0, 6.213429], [3.108595, 2.826, 6.213429], [0.0, 0.0, 0.0], [2.826, 2.826, 0.0], [0.0, 0.0, 4.142286], [2.826, 2.826, 4.142286], [2.826, 0.0, 2.071143], [0.0, 2.826, 2.071143], [2.826, 0.0, 6.213429], [0.0, 2.826, 6.213429]]}, "structure_after_relaxing_A": {"symbols": ["O", "O", "O", "O", "O", "O", "O", "O", "O", "O", "O", "O", "Hf", "Hf", "Hf", "Hf", "Sr", "Sr", "Sr", "Sr"], "cell": [[5.652, 0.0, 0.0], [0.0, 5.652, 0.0], [0.0, -0.012774, 8.3606]], "positions": [[1.078001, 1.73524, 8.310459], [3.904001, 1.077986, 0.050141], [1.747999, 4.56124, 8.310459], [4.573999, 3.903986, 0.050141], [0.08092, -0.003193, 2.09015], [2.74508, 2.822807, 2.09015], [1.747999, 1.071599, 4.230442], [4.573999, 1.741627, 4.130159], [1.078001, 3.897599, 4.230442], [3.904001, 4.567627, 4.130159], [5.57108, -0.00958, 6.27045], [2.90692, 2.81642, 6.27045], [0.0, 0.0, -0.0], [2.826, 2.826, 0.0], [0.0, -0.006387, 4.1803], [2.826, 2.819613, 4.1803], [2.808159, -0.003193, 2.09015], [0.017841, 2.822807, 2.09015], [2.843841, -0.00958, 6.27045], [-0.017841, 2.81642, 6.27045]]}}, {"material": "AgNbO₃", "is_an_ordered_model_of_an_alloy": false, "strains_along_the_cell_vectors_in_the_plane_percent": [1.75, 1.75], "principal_strains_in_the_plane_percent": [1.75, 1.75], "strain_along_the_growth_percent": -1.09, "mean_bonds_A": {"Nb–O": 2.004}, "mean_B_O_B_angles_degrees": {"in the plane": 164.8, "across the plane": 157.3}, "electronic_permittivity_r2scan": 7.08, "share_of_exact_exchange": 0.141, "orbitals_of_the_edges_r2scan": {"valence": {"O 2p": 0.603, "Ag 4d": 0.397}, "conduction": {"Nb 4d": 0.999}}, "gap_eV": {"r²SCAN": 1.522, "HSE06": 2.492, "dielectric-dependent hybrid": 2.324, "that hybrid with spin–orbit coupling": 2.237}, "structure_before_relaxing_A": {"symbols": ["O", "O", "O", "O", "O", "O", "O", "O", "O", "O", "O", "O", "Nb", "Nb", "Nb", "Nb", "Ag", "Ag", "Ag", "Ag"], "cell": [[5.652, 0.0, 0.0], [0.0, 5.652, 0.0], [0.0, 0.0, 7.774825]], "positions": [[1.2717, 1.5543, -0.19437], [4.0977, 1.2717, 0.19437], [1.5543, 4.3803, -0.19437], [4.3803, 4.0977, 0.19437], [0.282602, 0.0, 1.943706], [2.543398, 2.826, 1.943706], [1.2717, 1.5543, 4.081782], [4.0977, 1.2717, 3.693043], [1.5543, 4.3803, 4.081782], [4.3803, 4.0977, 3.693043], [-0.282602, 0.0, 5.831119], [3.108602, 2.826, 5.831119], [0.0, 0.0, 0.0], [2.826, 2.826, 0.0], [0.0, 0.0, 3.887412], [2.826, 2.826, 3.887412], [2.826, 0.0, 1.943706], [0.0, 2.826, 1.943706], [2.826, 0.0, 5.831119], [0.0, 2.826, 5.831119]]}, "structure_after_relaxing_A": {"symbols": ["O", "O", "O", "O", "O", "O", "O", "O", "O", "O", "O", "O", "Nb", "Nb", "Nb", "Nb", "Ag", "Ag", "Ag", "Ag"], "cell": [[5.652, 0.0, 0.0], [0.0, 5.652, 0.0], [0.0, 0.0, 7.770601]], "positions": [[1.410799, 1.415307, 7.504328], [4.236799, 1.410693, 0.266273], [1.415201, 4.241307, 7.504328], [4.241201, 4.236693, 0.266273], [0.3901, 0.000753, 1.94265], [2.4359, 2.826753, 1.94265], [1.410799, 1.415307, 4.151574], [4.236799, 1.410693, 3.619028], [1.415201, 4.241307, 4.151574], [4.241201, 4.236693, 3.619028], [5.2619, -0.000753, 5.827951], [3.2161, 2.825247, 5.827951], [0.0, -0.0, -0.0], [2.826, 2.826, -0.0], [0.0, -0.0, 3.885301], [2.826, 2.826, 3.885301], [2.847535, -0.000198, 1.94265], [-0.021535, 2.825802, 1.94265], [2.804465, 0.000198, 5.827951], [0.021535, 2.826198, 5.827951]]}}], "superlattice": {"thicknesses_A": {"AgNbO₃": 21.4, "SrHfO₃": 27.2}, "atoms_held": [1, 3, 6, 8, 11, 14, 17, 20, 23, 26, 29, 31, 34, 36, 39, 42, 45, 48, 51, 53, 56, 59, 63, 66, 70, 73, 76, 79, 82, 85, 89, 92, 95, 98, 102, 105, 108, 111, 115, 118], "structure_before_relaxing_A": {"symbols": ["O", "O", "O", "O", "O", "O", "O", "O", "O", "O", "O", "O", "O", "O", "O", "O", "O", "O", "O", "O", "O", "O", "O", "O", "O", "O", "O", "O", "O", "O", "O", "O", "O", "Nb", "Nb", "Nb", "Nb", "Nb", "Nb", "Nb", "Nb", "Nb", "Nb", "Nb", "Ag", "Ag", "Ag", "Ag", "Ag", "Ag", "Ag", "Ag", "Ag", "Ag", "Ag", "O", "O", "O", "O", "O", "O", "O", "O", "O", "O", "O", "O", "O", "O", "O", "O", "O", "O", "O", "O", "O", "O", "O", "O", "O", "O", "O", "O", "O", "O", "O", "O", "O", "O", "O", "O", "O", "O", "O", "Hf", "Hf", "Hf", "Hf", "Hf", "Hf", "Hf", "Hf", "Hf", "Hf", "Hf", "Hf", "Hf", "Sr", "Sr", "Sr", "Sr", "Sr", "Sr", "Sr", "Sr", "Sr", "Sr", "Sr", "Sr", "Sr"], "cell": [[5.652, 0.0, 0.0], [0.0, 5.652, 0.0], [0.0, -0.041516, 48.541103]], "positions": [[1.410799, 1.373792, 48.27483], [1.410799, 1.415307, 7.504328], [1.410799, 1.415307, 15.274929], [4.236799, 1.410693, 8.036874], [4.236799, 1.410693, 15.807475], [1.415201, 4.199792, 48.27483], [1.415201, 4.241307, 7.504328], [1.415201, 4.241307, 15.274929], [4.241201, 4.236693, 8.036874], [4.241201, 4.236693, 15.807475], [0.3901, 0.000753, 1.94265], [0.3901, 0.000753, 9.713251], [0.3901, 0.000753, 17.483852], [2.4359, 2.826753, 1.94265], [2.4359, 2.826753, 9.713251], [2.4359, 2.826753, 17.483852], [1.410799, 1.415307, 4.151574], [1.410799, 1.415307, 11.922175], [1.410799, 1.415307, 19.692776], [4.236799, 1.410693, 3.619028], [4.236799, 1.410693, 11.389629], [4.236799, 1.410693, 19.16023], [1.415201, 4.241307, 4.151574], [1.415201, 4.241307, 11.922175], [1.415201, 4.241307, 19.692776], [4.241201, 4.236693, 3.619028], [4.241201, 4.236693, 11.389629], [4.241201, 4.236693, 19.16023], [5.2619, -0.000753, 5.827951], [5.2619, -0.000753, 13.598552], [3.2161, 2.825247, 5.827951], [3.2161, 2.825247, 13.598552], [3.2161, 2.825247, 21.369153], [-0.0, -0.0, -0.0], [-0.0, -0.0, 7.770601], [-0.0, -0.0, 15.541202], [2.826, 2.826, 7.770601], [2.826, 2.826, 15.541202], [-0.0, -0.0, 3.885301], [-0.0, -0.0, 11.655902], [-0.0, -0.0, 19.426503], [2.826, 2.826, 3.885301], [2.826, 2.826, 11.655902], [2.826, 2.826, 19.426503], [2.847535, -0.000198, 1.94265], [2.847535, -0.000198, 9.713251], [2.847535, -0.000198, 17.483852], [5.630465, 2.825802, 1.94265], [5.630465, 2.825802, 9.713251], [5.630465, 2.825802, 17.483852], [2.804465, 0.000198, 5.827951], [2.804465, 0.000198, 13.598552], [0.021535, 2.826198, 5.827951], [0.021535, 2.826198, 13.598552], [0.021535, 2.826198, 21.369153], [1.078001, 1.74482, 23.409162], [1.078001, 1.732046, 31.769762], [1.078001, 1.719272, 40.130362], [3.904001, 1.074792, 23.509444], [3.904001, 1.062018, 31.870044], [3.904001, 1.049244, 40.230644], [3.904001, 1.077986, 0.050141], [1.747999, 4.57082, 23.409162], [1.747999, 4.558046, 31.769762], [1.747999, 4.545272, 40.130362], [4.573999, 3.900792, 23.509444], [4.573999, 3.888018, 31.870044], [4.573999, 3.875244, 40.230644], [4.573999, 3.903986, 0.050141], [0.08092, -0.006387, 25.549453], [0.08092, -0.019161, 33.910053], [0.08092, -0.031935, 42.270653], [2.74508, 2.819613, 25.549453], [2.74508, 2.806839, 33.910053], [2.74508, 2.794065, 42.270653], [1.747999, 1.068405, 27.689745], [1.747999, 1.055631, 36.050345], [1.747999, 1.042857, 44.410945], [4.573999, 1.738433, 27.589462], [4.573999, 1.725659, 35.950062], [4.573999, 1.712885, 44.310662], [1.078001, 3.894405, 27.689745], [1.078001, 3.881631, 36.050345], [1.078001, 3.868857, 44.410945], [3.904001, 4.564433, 27.589462], [3.904001, 4.551659, 35.950062], [3.904001, 4.538885, 44.310662], [5.57108, 0.0, 21.369153], [5.57108, -0.012774, 29.729753], [5.57108, -0.025548, 38.090353], [5.57108, -0.038322, 46.450953], [2.90692, 2.813226, 29.729753], [2.90692, 2.800452, 38.090353], [2.90692, 2.787678, 46.450953], [-0.0, -0.003194, 23.459303], [-0.0, -0.015968, 31.819903], [-0.0, -0.028742, 40.180503], [2.826, 2.822806, 23.459303], [2.826, 2.810032, 31.819903], [2.826, 2.797258, 40.180503], [2.826, 2.826, -0.0], [-0.0, -0.009581, 27.639603], [-0.0, -0.022355, 36.000203], [-0.0, -0.035129, 44.360803], [2.826, 2.816419, 27.639603], [2.826, 2.803645, 36.000203], [2.826, 2.790871, 44.360803], [2.808159, -0.006387, 25.549453], [2.808159, -0.019161, 33.910053], [2.808159, -0.031935, 42.270653], [0.017841, 2.819613, 25.549453], [0.017841, 2.806839, 33.910053], [0.017841, 2.794065, 42.270653], [2.843841, 0.0, 21.369153], [2.843841, -0.012774, 29.729753], [2.843841, -0.025548, 38.090353], [2.843841, -0.038322, 46.450953], [5.634159, 2.813226, 29.729753], [5.634159, 2.800452, 38.090353], [5.634159, 2.787678, 46.450953]]}, "structure_after_relaxing_A": {"symbols": ["O", "O", "O", "O", "O", "O", "O", "O", "O", "O", "O", "O", "O", "O", "O", "O", "O", "O", "O", "O", "O", "O", "O", "O", "O", "O", "O", "O", "O", "O", "O", "O", "O", "Nb", "Nb", "Nb", "Nb", "Nb", "Nb", "Nb", "Nb", "Nb", "Nb", "Nb", "Ag", "Ag", "Ag", "Ag", "Ag", "Ag", "Ag", "Ag", "Ag", "Ag", "Ag", "O", "O", "O", "O", "O", "O", "O", "O", "O", "O", "O", "O", "O", "O", "O", "O", "O", "O", "O", "O", "O", "O", "O", "O", "O", "O", "O", "O", "O", "O", "O", "O", "O", "O", "O", "O", "O", "O", "O", "Hf", "Hf", "Hf", "Hf", "Hf", "Hf", "Hf", "Hf", "Hf", "Hf", "Hf", "Hf", "Hf", "Sr", "Sr", "Sr", "Sr", "Sr", "Sr", "Sr", "Sr", "Sr", "Sr", "Sr", "Sr", "Sr"], "cell": [[5.652, 0.0, 0.0], [0.0, 5.652, 0.0], [0.0, -0.041516, 48.541103]], "positions": [[1.247032, 1.376129, 48.17777], [1.410799, 1.415307, 7.504328], [1.256572, 1.584007, 15.255694], [4.236799, 1.410693, 8.036874], [4.042441, 1.23606, 15.764207], [1.521124, 4.26379, 48.159291], [1.415201, 4.241307, 7.504328], [1.568681, 4.409699, 15.325688], [4.241201, 4.236693, 8.036874], [4.435134, 4.070154, 15.813276], [0.367616, -0.036902, 1.917049], [0.3901, 0.000753, 9.713251], [0.302578, 0.191119, 17.472585], [2.425321, 2.829438, 1.997591], [2.4359, 2.826753, 9.713251], [2.505144, 2.830942, 17.479264], [1.616837, 1.183168, 4.145376], [1.410799, 1.415307, 11.922175], [1.261959, 1.604582, 19.75671], [4.413427, 1.538295, 3.600984], [4.236799, 1.410693, 11.389629], [4.017093, 1.216168, 19.357713], [1.215468, 4.031307, 4.157286], [1.415201, 4.241307, 11.922175], [1.609819, 4.480059, 19.54607], [4.091094, 4.366428, 3.612016], [4.241201, 4.236693, 11.389629], [4.403831, 4.091625, 19.133424], [5.277622, 0.036386, 5.820327], [5.2619, -0.000753, 13.598552], [3.195873, 2.866217, 5.826989], [3.2161, 2.825247, 13.598552], [3.117854, 2.977349, 21.35318], [0.03259, -0.080748, -0.013931], [0.0, 0.0, 7.770601], [0.009862, -0.199885, 15.542339], [2.826, 2.826, 7.770601], [2.795349, 2.616081, 15.531122], [-0.025554, -0.25595, 3.893675], [0.0, 0.0, 11.655902], [-0.195161, -0.029075, 19.40519], [2.85829, 2.558447, 3.875282], [2.826, 2.826, 11.655902], [2.620753, 2.880475, 19.460214], [2.825498, -0.126861, 1.888677], [2.847535, -0.000198, 9.713251], [2.792464, -0.074493, 17.4493], [5.653172, 2.717282, 1.883111], [5.630465, 2.825802, 9.713251], [5.576638, 2.683752, 17.504981], [2.802251, -0.115936, 5.854026], [2.804465, 0.000198, 13.598552], [0.020009, 2.714879, 5.852592], [0.021535, 2.826198, 13.598552], [-0.108173, 2.864698, 21.570169], [1.131791, 1.701742, 23.200149], [1.078001, 1.732046, 31.769762], [1.076966, 1.711103, 40.116729], [3.906114, 1.137273, 23.530317], [3.904001, 1.062018, 31.870044], [3.913552, 1.046857, 40.252755], [4.063072, 1.051112, 0.060582], [1.694697, 4.577732, 23.453836], [1.747999, 4.558046, 31.769762], [1.751618, 4.537831, 40.115453], [4.448334, 4.035296, 23.828692], [4.573999, 3.888018, 31.870044], [4.567982, 3.872894, 40.250509], [4.499892, 3.950776, 0.04493], [0.171062, 0.171242, 25.547236], [0.08092, -0.019161, 33.910053], [0.143222, -0.072504, 42.279165], [2.611915, 2.701532, 25.547534], [2.74508, 2.806839, 33.910053], [2.687339, 2.760827, 42.275558], [1.746779, 1.072144, 27.79455], [1.747999, 1.055631, 36.050345], [1.724608, 1.033486, 44.48421], [4.55982, 1.735712, 27.607679], [4.573999, 1.725659, 35.950062], [4.576132, 1.674754, 44.237547], [1.083207, 3.910801, 27.67431], [1.078001, 3.881631, 36.050345], [1.108445, 3.862841, 44.488843], [3.934258, 4.536972, 27.486157], [3.904001, 4.551659, 35.950062], [3.911354, 4.502624, 44.246431], [5.417763, -0.180873, 21.348491], [5.531105, -0.042255, 29.727084], [5.57108, -0.025548, 38.090353], [5.416321, -0.100625, 46.468129], [2.919674, 2.871961, 29.727378], [2.90692, 2.800452, 38.090353], [3.069409, 2.715199, 46.445254], [-0.040484, 0.016438, 23.475536], [0.0, -0.015968, 31.819903], [0.00587, -0.037004, 40.184052], [2.812905, 2.868465, 23.478486], [2.826, 2.810032, 31.819903], [2.823084, 2.789253, 40.184961], [2.82689, 2.745958, -0.010129], [0.007746, 0.004654, 27.634655], [0.0, -0.022355, 36.000203], [-0.00754, -0.066873, 44.366801], [2.815442, 2.811479, 27.635985], [2.826, 2.803645, 36.000203], [2.841475, 2.757435, 44.369723], [2.805109, 0.014754, 25.535301], [2.808159, -0.019161, 33.910053], [2.801975, -0.038991, 42.273024], [0.016518, 2.807695, 25.578897], [0.017841, 2.806839, 33.910053], [0.030677, 2.7898, 42.271446], [2.702337, 0.132544, 21.473295], [2.865274, -0.037506, 29.734484], [2.843841, -0.025548, 38.090353], [2.845214, -0.087323, 46.447385], [5.638295, 2.820072, 29.725316], [5.634159, 2.800452, 38.090353], [5.645004, 2.74462, 46.449405]]}}, "run_times": ["r²SCAN relaxation of a strained layer in the DFT code, 4 runs (20 atoms): 26 to 55 s each on 16 vCPUs (AMD EPYC, Intel Xeon).", "r²SCAN bands and permittivity of a strained layer in the DFT code, 2 runs (20 atoms): 59 to 158 s each on 16 vCPUs (AMD EPYC).", "r²SCAN, HSE06, dielectric-dependent hybrid and spin–orbit levels of a strained layer in the DFT code, 2 runs (20 atoms): 151 to 153 s each on 16 vCPUs (AMD EPYC, Intel Xeon).", "r²SCAN relaxation of the superlattice (120 atoms): 875 s on 16 vCPUs (Intel Xeon)."]}